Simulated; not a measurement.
{"formula": "Co5Pt7", "space_group": "Cm", "property": "relaxed structure and formation energy", "method": {"name": "r²SCAN", "program": "our DFT code", "known_error": "On magnetic metals in our tests, it missed measured formation enthalpies by 0.08 eV per atom and volumes by 2% on average. Its competing phases and elements may have used one too. Put on one zero, their energies agreed within 0.13 meV per atom in nine of ten, but about one magnetic run in fifty ended in another state."}, "notes": ["A learned potential took the relaxation's first steps, and DFT finished it. No distortion of lower symmetry was looked for, except any that an order of spins or orbitals brings, so the crystal may be unstable against one.", "The values with spin–orbit coupling rest on a further run, with no atom moved and the spins started along c. All the others leave it out. In our tests on six compounds, our DFT code and VASP differed by 0.01 eV per atom on average in the coupling's effect on the formation energy.", "The hull is built from a list of measured and predicted phases of these elements, in the same method. Most of those were relaxed by a learned potential and then loosely by DFT, which in a few left the potential's cell as it was.", "In our tests the cohesive energies of 22 transition metals missed by 0.4 eV per atom on average, and a compound carries its elements' errors in proportion.", "The states at the Fermi level are averaged over about 0.1 eV.", "A label such as Co1 counts that element's sites, in the structure's order.", "The formation energy is relative to ferromagnetic fcc Co (lower in r²SCAN than its usual form) and fcc Pt.", "Our list of phases has no other structure of this formula, so none was compared.", "r²SCAN puts the magnetic metals Cr, Fe and Co too low in energy beside many of their compounds, so one that has been made can seem unstable, most of all where that element is among its competing phases. In our tests, the formation energies of CoSb, Co₂P, Zr₂Co, HfCo₂, FeGe, FeSi and Cr₃Si lay about 0.1 to 0.2 eV per atom above measured ones, but those of Pt's alloys with Cr or Fe (CrPt₃, FePt, FePt₃ and Fe₃Pt) lay about as far below.", "r²SCAN can give a metal moments that are too large, or that the real one lacks, and can choose the wrong order."], "values": {"formation_energy_eV_per_atom": -0.102, "energy_above_hull_meV_per_atom": 44, "cohesive_energy_eV_per_atom": 5.38, "band_gap_eV": 0.0, "states_at_fermi_level_per_eV_per_atom": 0.61, "unenhanced_sommerfeld_coefficient_mJ_per_K2_per_mol_of_atoms": 1.45, "density_g_per_cm3": 16.7, "volume_Å3_per_atom": 13.75, "magnetic_order": "ferromagnetic", "kind_of_order_is_decided_in_this_method": true, "net_moment_μB_per_formula_unit": 12.59, "formation_energy_with_spin_orbit_eV_per_atom": -0.089, "band_gap_with_spin_orbit_eV": 0.0, "states_at_fermi_level_with_spin_orbit_per_eV_per_atom": 0.66, "dimensions_of_bonding": 3, "is_polar": true, "nearest_neighbours_Å": {"Co–Co": 2.51, "Co–Pt": 2.54, "Pt–Pt": 2.65}, "neighbours": {"Co1": "3 Co (1 at 2.51 and 2 at 2.68 Å) and 9 Pt at 2.60 to 2.81 Å [cuboctahedron]", "Co2": "5 Co at 2.51 to 2.77 Å and 7 Pt (4 at 2.63, 1 at 2.80 and 2 at 2.85 Å) [cuboctahedron]", "Co3": "4 Co (1 at 2.56, 2 at 2.64 and 1 at 2.77 Å) and 8 Pt at 2.62 to 2.74 Å [cuboctahedron]", "Co4": "7 Co at 2.56 to 2.68 Å and 5 Pt at 2.57 to 2.63 Å [cuboctahedron]", "Co5": "7 Pt at 2.54 to 2.71 Å and 5 Co (1 at 2.56 and 4 at 2.64 Å) [cuboctahedron]", "Pt1 and Pt2": "4 Co at 2.62 to 2.80 Å and 8 Pt at 2.65 to 2.85 Å [cuboctahedron]", "Pt3": "7 Co at 2.57 to 2.73 Å and 5 Pt at 2.65 to 2.77 Å [cuboctahedron]", "Pt4": "7 Pt (2 at 2.65, 2 at 2.69 and 3 at 2.74 Å) and 5 Co (1 at 2.65, 2 at 2.70 and 2 at 2.81 Å) [cuboctahedron]", "Pt5": "5 Co (1 at 2.58, 2 at 2.60 and 2 at 2.63 Å) and 7 Pt at 2.74 to 2.85 Å [cuboctahedron]", "Pt6": "8 Co at 2.54 to 2.85 Å and 4 Pt (1 at 2.65, 2 at 2.71 and 1 at 2.77 Å) [cuboctahedron]", "Pt7": "9 Pt at 2.69 to 2.85 Å and 3 Co (1 at 2.71, 1 at 2.74 and 1 at 2.78 Å) [cuboctahedron]"}, "lowest_mixture_of_other_formulas": [{"formula": "Co2Pt3", "space_group": "I4/mmm", "share_of_atoms": 0.952, "formation_energy_eV_per_atom": -0.147, "structure_is_from": "Alexandria"}, {"formula": "Co3Pt", "space_group": "P6_3/mmc", "share_of_atoms": 0.048, "formation_energy_eV_per_atom": -0.117, "structure_is_from": "the Materials Project"}], "energy_above_that_mixture_meV_per_atom": 44}, "structure": {"cell": {"a": 11.295, "b": 3.819, "c": 8.528, "beta": 116.19}, "sites": [["Co", "2a", 0, 0, 0], ["Co", "2a", 0.0718, 0, 0.7607], ["Co", "2a", 0.1746, 0, 0.5193], ["Co", "2a", 0.4141, 0, 0.7548], ["Co", "2a", 0.8354, 0, 0.517], ["Pt", "2a", 0.2523, 0, 0.2719], ["Pt", "2a", 0.3373, 0, 0.0049], ["Pt", "2a", 0.504, 0, 0.5255], ["Pt", "2a", 0.5885, 0, 0.2692], ["Pt", "2a", 0.6544, 0, -0.004], ["Pt", "2a", 0.7564, 0, 0.7538], ["Pt", "2a", 0.9193, 0, 0.2638]], "relaxed_in": "r²SCAN", "before_relaxation": {"source": "a calculated one from the Alexandria database", "space_group": "Cm", "cell": {"a": 11.464, "b": 3.815, "c": 8.538, "beta": 116.55}, "sites": [["Co", "2a", 0, 0, 0], ["Co", "2a", 0.0741, 0, 0.7649], ["Co", "2a", 0.1771, 0, 0.5223], ["Co", "2a", 0.4167, 0, 0.7606], ["Co", "2a", 0.8385, 0, 0.5247], ["Pt", "2a", 0.2529, 0, 0.2746], ["Pt", "2a", 0.3388, 0, 0.0083], ["Pt", "2a", 0.5043, 0, 0.5314], ["Pt", "2a", 0.5907, 0, 0.2748], ["Pt", "2a", 0.6553, 0, 0.0005], ["Pt", "2a", 0.7566, 0, 0.7572], ["Pt", "2a", 0.9216, 0, 0.2682]]}}, "repeats": [{"of": "relaxation and ground state", "report": ["It gave no result. It was stopped before it finished."], "run_times": {"this_calculation": ["The learned potential PET-OMat, finite-difference Hessian to precondition DFT's relaxation, 2 runs (12 atoms): 9 to 10 s each on 4 vCPUs."]}}], "notes_on_the_results": {"notes": ["The relaxed crystal is itself among the listed phases, one from Alexandria."]}, "run_times": {"relaxation_and_ground_state": ["The learned potential PET-OMat, first guess at the structure, which DFT may not use (12 atoms): 8 s on 4 vCPUs (Intel Xeon).", "Our DFT code, r²SCAN single point, 2 runs (12 atoms): 31 s (288 k-points, light settings) and 36 s (60 k-points, spin-polarised) on 4 vCPUs (AMD EPYC).", "Our DFT code, r²SCAN single point, 46 runs (spin-polarised): from 20 s (12 atoms, 288 k-points, light settings) to 3.5 min (24 atoms, 144 k-points, light settings) on 16 vCPUs (AMD EPYC), summing to 48 min.", "Our DFT code, r²SCAN relaxation, 5 runs (spin-polarised): from 39 s (12 atoms, 240 k-points, 5 steps) to 2.4 min (24 atoms, 324 k-points, 4 steps) on 16 vCPUs (AMD EPYC), summing to 8.1 min.", "Our DFT code, r²SCAN single point (12 atoms, 288 k-points, spin-polarised, light settings): 5.1 min on 16 vCPUs (AMD EPYC).", "Our DFT code, r²SCAN single point with band energies (12 atoms, 648 k-points, bands at 314 k-points, spin-polarised): 2.4 min on 16 vCPUs (AMD EPYC).", "Our DFT code, r²SCAN single point with density of states (12 atoms, 135 k-points, 1,080-point k-mesh for the density of states, spin-polarised): 58 s on 16 vCPUs (AMD EPYC).", "Our DFT code, r²SCAN+SOC single point with density of states, with its SCF unconverged (12 atoms, 135 k-points, 1,080-point k-mesh for the density of states): 11 min on 16 vCPUs (AMD EPYC).", "Our DFT code, r²SCAN+SOC single point with density of states (12 atoms, 135 k-points, 1,080-point k-mesh for the density of states): 25 min on 32 vCPUs (AMD EPYC).", "Together these used 34 vCPU-hours."]}}